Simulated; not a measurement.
{"step": "C2H5* → CH3CH* + H*", "face": "Ru(0001)", "about": "Part of a network of reactions for the thermal atomic layer deposition of Ru on itself. The slab was cut from the crystal at rev-vdW-DF2's lattice (a = 2.711, c = 4.276 Å), and is 6.4 Å thick, with its lowest 50% of atoms held. In rev-vdW-DF2's tests of this slab with Cl, CO and an adatom, a finer k-mesh than the energies' moved an energy of adsorption by up to 0.01 eV (0.5%), a wider cell (where the site was the same) by 0.01 eV (0.6%), and more held layers by 0.07 eV (3.3%), where the percentages are of those energies' mean size.", "method": "Plane-wave PAW DFT in our DFT code. rev-vdW-DF2 made the structures and vibrations, from starts that learned potentials proposed, and r²SCAN+rVV10, optB88-vdW and RPBE are single points on those structures. optB88-vdW is close kin to rev-vdW-DF2, so their agreement shows little, and RPBE has no dispersion, so it binds large fragments too weakly. A star marks what is adsorbed. Each fragment is alone in its cell on a clean face, where a film that grows is crowded and rough. Energies are electronic, with no zero-point energy unless they say so. The slab is Ru64, with its lowest 32 atoms held, in a cell of 1.02 nm² by 22.5 Å, with a dipole correction. Its k-mesh is 2×2 shifted for structures and 3×3 shifted for energies, which are extrapolated from a Gaussian smearing of 0.2 eV. Each energy had a search for lower electronic states. rev-vdW-DF2's also tested for a magnet, and the other methods have spin only where it found one. Wavenumbers are with the slab held still, so by the reduced mass the stretch of a bond to one of its atoms is too low, by up to about half where that atom is much the lighter. Reactants and products are each at their lowest found, and apart, from runs that aren't among those timed here. Atoms count as bonded within 1.22 times the sum of their covalent radii plus 0.1 Å, and hollows of different stacking aren't told apart.", "search": "The learned potential PET-MAD began 18 scans and 40 guesses with the bonds half made, and refined the lowest, which it also tried at 24 other places. Another learned potential climbed from 32 copies of the lowest tops. DFT tried 3 of the lowest paths, and a lower one may exist. Moves between sites and conformers are taken to be faster than the step. One calculator jumped between all these structures, which is the likely cause of any warning on its trajectory's energy.", "known_errors": ["Against 15 barriers of small molecules on Ru, Rh, Ir and NiAl, derived from measurements (three are those of functionals that match molecular beams, one of them RPBE), the mean absolute error was 0.41 eV (46% of the mean size) in rev-vdW-DF2, 0.50 (55%) in r²SCAN+rVV10, 0.35 (39%) in optB88-vdW and 0.16 (18%) in RPBE. On average rev-vdW-DF2 put the 7 from the gas 0.56 eV (77%) too low, the 5 splittings on the surface 0.29 eV (31%) too low and the 3 recombinations 0.28 eV (22%) too high. In rev-vdW-DF2, 29 differences between them of over 0.2 eV (0.87 on average) were 58% off, and 86% had the right sign. So rev-vdW-DF2 missed our pass mark (0.2 eV and 25%, with differences under 50% off and 85% right in sign). RPBE met it. Trends between faces are barely tested. No measured case had a halogen, a precursor or a large ligand, or was on Mo or a silicide.", "A random 162 steps were searched again on PET-MAD alone, about three times as hard and from another seed. In rev-vdW-DF2 its top was over 0.1 eV lower (about 14% of a typical barrier) in 24, and that much higher in 11. Only 10 of the lower ones were converged saddles that lead to the products, and those were at most 0.5 eV lower.", "As a test of the program alone, VASP made r²SCAN+rVV10 single points on the same structures for 1099 steps of smaller fragments without spin. Its barriers differed from our DFT code's by a mean 0.004 eV (0.6% of their mean size), and by at most 0.03."], "outcome": "The top is a saddle that was converged on DFT's forces, with a negative curvature along its mode. DFT relaxations from its two sides gave the structures before and after it. Those could stop at 0.05 eV/Å, so either may be a shelf and no true minimum.", "top_above_the_reactants_eV": {"rev-vdW-DF2": 0.23, "r²SCAN+rVV10": 0.23, "optB88-vdW": 0.29, "RPBE": 0.28, "range": "0.06 eV, 23% of their mean size (0.06 eV without RPBE)"}, "reaction_energy_eV": {"rev-vdW-DF2": -0.45, "r²SCAN+rVV10": -0.49, "optB88-vdW": -0.38, "RPBE": -0.38, "range": "0.11 eV, 26% of their mean size (0.11 eV without RPBE)", "signs": "agree"}, "rates": {"about": "By transition-state theory, at kT/h over the highest in free energy of the top and the two sides, with no tunnelling, diffusion or count of equivalent paths. Where two fragments meet, a constant is per site, and is to be multiplied by both coverages. The adsorbate's atoms vibrate harmonically on a rigid slab, with imaginary modes and those under 50 cm⁻¹ raised to that, which understates the entropy of what is loosely bound.", "°C": [200, 300, 400], "forward": {"rev-vdW-DF2_zero_point_change_to_the_top_eV": -0.13, "rev-vdW-DF2_prefactor_over_the_top_at_300_°C_per_s": "5.1e+12", "log10_rate_constant_per_s": {"rev-vdW-DF2": [11.6, 11.9, 12.1], "r²SCAN+rVV10": [11.7, 11.9, 12.1], "optB88-vdW": [11.0, 11.4, 11.6], "RPBE": [11.1, 11.5, 11.7], "range": [0.7, 0.5, 0.5], "range_without_RPBE": [0.7, 0.5, 0.5]}}, "backward": {"rev-vdW-DF2_zero_point_change_to_the_top_eV": 0.02, "rev-vdW-DF2_prefactor_over_the_top_at_300_°C_per_s": "7.6e+12", "log10_rate_constant_per_s": {"rev-vdW-DF2": [5.4, 6.7, 7.7], "r²SCAN+rVV10": [4.9, 6.4, 7.4], "optB88-vdW": [5.5, 6.8, 7.7], "RPBE": [5.6, 6.9, 7.8], "range": [0.7, 0.5, 0.4], "range_without_RPBE": [0.6, 0.4, 0.3]}}}, "in_rev-vdW-DF2": {"apart": {"C2H5*": "C to 3 Ru; H to 1 Ru (×2)", "CH3CH*": "C to 3 Ru; H to 1 Ru", "H*": "H to 3 Ru"}, "along_the_path": {"before": {"eV_against_the_top_on_the_structures_mesh": -0.2, "parting_C1–H2_Å": 1.17, "bonded": "C to 3 Ru; H to 1 Ru (×2)"}, "top": {"eV_against_the_top_on_the_structures_mesh": 0.0, "parting_C1–H2_Å": 1.54, "bonded": "C to 3 Ru; H to 1 Ru (×2)"}, "after": {"eV_against_the_top_on_the_structures_mesh": -0.68, "parting_C1–H2_Å": 3.12, "bonded": "C to 3 Ru; H to 3 Ru; H to 1 Ru"}}, "at_the_top": {"bonds_to_the_slab_Å": {"C1–Ru(s)": [2.12, 2.14, 2.26], "H2–Ru(s)": [1.67], "H3–Ru(s)": [1.82]}, "own_bonds_Å": {"C1–H3": 1.21, "C1–C4": 1.53, "C4–H5": 1.1, "C4–H6": 1.1, "C4–H7": 1.1}, "bader_charge_e": -0.33, "bader_charges_e": {"C1": -0.37, "H2": -0.05, "H3": -0.02, "C4": 0.04, "H5": 0.03, "H6": 0.03, "H7": 0.01}, "work_function_eV": {"clean": 5.3, "with_it": 4.78}, "d_band_centre_of_the_bonded_atoms_when_clean_eV": -1.46, "largest_move_of_a_slab_atom_Å": 0.08, "wavenumbers_cm-1": "762i 113 153 207 268 338 452 481 786 967 985 1009 1341 1415 1418 1502 1884 1910 2912 2985 3019", "structure_Å": "C1 0.00 0.00 1.55; H2 -0.31 1.50 1.73; H3 -1.11 -0.42 1.78; C4 0.61 -0.14 2.95; H5 1.59 0.35 2.99; H6 0.74 -1.21 3.19; H7 -0.04 0.31 3.72; Ru(s) -1.45 -0.82 0.03; Ru(s) -0.09 1.55 0.08; Ru(s) 1.27 -0.82 0.07"}}, "run_times": ["a search for a fragment's poses with the learned potential PET-MAD (71 atoms): 97 s on 16 vCPUs (AMD EPYC).", "a search for a step's saddles with the learned potential PET-MAD (71 atoms): 423 s on 16 vCPUs (AMD EPYC).", "rev-vdW-DF2 search for a saddle and its ends in our DFT code, with the learned potential PET-MAD choosing the steps (71 atoms): 515 s on 16 vCPUs (AMD EPYC).", "rev-vdW-DF2 relaxation of a slab in our DFT code (64 atoms): 29 s on 16 vCPUs (AMD EPYC).", "rev-vdW-DF2 single point on a slab in our DFT code, with a search for lower electronic states, 3 runs (64 to 71 atoms): 16 to 310 s each on 16 vCPUs (AMD EPYC).", "r²SCAN+rVV10 single point on a slab in our DFT code, with a search for lower electronic states, 2 runs (64 to 71 atoms): 115 to 130 s each on 16 vCPUs (AMD EPYC).", "optB88-vdW single point on a slab in our DFT code, with a search for lower electronic states, 2 runs (64 to 71 atoms): 32 to 44 s each on 16 vCPUs (AMD EPYC).", "RPBE single point on a slab in our DFT code, with a search for lower electronic states, 2 runs (64 to 71 atoms): 24 to 33 s each on 16 vCPUs (AMD EPYC).", "searches for saddles and their ends with a learned potential, and not DFT (71 atoms): 16 s on one shared H100.", "rev-vdW-DF2 force constants of an adsorbate by finite differences in our DFT code, 2 runs (71 atoms): 216 to 329 s each on 16 vCPUs (AMD EPYC)."]}